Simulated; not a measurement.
{"formula": "CaNiZn", "space_group": "Pnma", "property": "electric field gradients and quadrupole couplings", "method": {"name": "r²SCAN", "program": "our DFT code", "known_error": "In our tests on 74 crystals, 83 quadrupole couplings of various elements lay typically 10% from the measured ones, and within 25% four times in five, though small ones can be far off."}, "notes": ["The gradients are for atoms at rest. Vzz is the tensor's principal value of largest size. A coupling is the size of eQVzz/h, for the isotope's tabulated quadrupole moment Q (Stone, IAEA, INDC(NDS)-0833, 2021).", "The gradient at Ni is less sure than the known error says. In our repeats of gradients over 0.3 × 10²¹ V/m² that passed our other checks, our DFT code's and VASP's sizes differed by over a quarter at 17 of 48 sites of Ni and 12 of 44 of Ir, against 4% of all others."], "caution": "Some of these results are doubtful; see the notes after them.", "structure": {"cell": {"a": 7.045, "b": 4.301, "c": 7.194}, "sites": [["Ca", "4c", 0.0098, 0.25, 0.1935], ["Ni", "4c", 0.3169, 0.25, 0.9108], ["Zn", "4c", 0.1764, 0.25, 0.5873]], "relaxed_in": "r²SCAN", "starting_structure": "a calculated one from the Alexandria database"}, "values": {"sites": {"Ca": {"Vzz_1e21_V_per_m2": 0.76, "asymmetry": 0.93, "isotope": "43Ca", "quadrupole_coupling_size_MHz": 0.747, "highest_NQR_line_MHz": 0.145}, "Ni": {"Vzz_1e21_V_per_m2": 1.7, "asymmetry": 0.6, "isotope": "61Ni", "quadrupole_coupling_size_MHz": 6.68, "highest_NQR_line_MHz": 3.53}, "Zn": {"Vzz_1e21_V_per_m2": 2.62, "asymmetry": 0.43, "Vzz_axis": "at 75° to its shortest bond (to Ni)", "isotope": "67Zn", "quadrupole_coupling_size_MHz": 7.72, "highest_NQR_line_MHz": 2.24}}}, "ground_state": {"method": "r²SCAN", "program": "our DFT code", "energy_above_hull_meV_per_atom": 35, "magnetic_order": "none"}, "notes_on_the_results": {"notes": ["At Ca and Ni, a coarser mesh of k-points may change the gradient by up to a quarter, or by 0.04 × 10²¹ V/m² where it is small.", "Where the asymmetry is near 1, Vzz's sign and axis say little."]}, "run_times": {"this_property": ["Our DFT code, r²SCAN single point with electric field gradients (12 atoms, 882 k-points): 40 s on 16 vCPUs (Intel Xeon).", "Our DFT code, r²SCAN single point with electric field gradients (12 atoms, 400 k-points): 40 s on 4 vCPUs (Intel Xeon).", "Together these used 13 vCPU-minutes."]}}